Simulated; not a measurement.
{"formula": "Y8ZnSe4S3", "space_group": "R-3m", "property": "band gap", "method": {"name": "HSE06, without phonons or spin–orbit coupling", "program": "dft", "known_error": "In our tests HSE06 closed several narrow gaps, of up to 0.3 eV, and an optical one of 0.75 eV. A zero can also be false where the real crystal has a lower symmetry."}, "notes": ["The calculation keeps the crystal's symmetry, so it could miss a gap that needs orbitals or charges to order, or atoms to pair."], "values": {"band_gap_eV": 0.0}, "structure": {"cell": {"a": 8.013, "c": 19.91}, "sites": [["Y", "6c", 0, 0, 0.2567], ["Y", "18h", 0.1677, 0.8323, 0.5887], ["Zn", "3a", 0, 0, 0], ["Se", "3b", 0, 0, 0.5], ["Se", "9d", 0.5, 0, 0.5], ["S", "9e", 0.5, 0, 0]], "relaxed_in": "r²SCAN", "starting_structure": "a calculated one from the Alexandria database"}, "ground_state": {"method": "r²SCAN", "program": "dft", "energy_above_hull_meV_per_atom": 9, "band_gap_eV": 0.0, "magnetic_order": "none"}, "run_times": {"this_property": ["HSE06 single point with band energies (16 atoms, 50 k-points, bands at 6 k-points): 54 s on 16 vCPUs (AMD EPYC)."]}}